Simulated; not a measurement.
{"formula": "TlInMo2O8", "space_group": "Pnma", "property": "spin–orbit splittings at the band edges", "method": {"name": "r²SCAN with spin–orbit coupling", "program": "dft", "known_error": "In our tests on 11 semiconductors with no atom heavier than tellurium, r²SCAN's split-off energies were typically 5% under the measured ones (in Carrier and Wei, arXiv:cond-mat/0403409), while its gaps are usually too narrow, and its spin splittings have had only one test against measurement (Sakano et al., arXiv:1205.3005)."}, "notes": ["The bands, and so the gap, were made self-consistent with spin–orbit coupling, with no atom moved.", "The crystal has an inversion, which with time reversal keeps every level twofold, so no band's spins are split.", "Coordinates of k are in the reciprocal axes of the conventional cell.", "The remaining notes are on the crystal's structure and ground state.", "In a wide-gap oxide of Ti, V, Nb, Ta, Mo or W, the gap in r²SCAN is typically 0 to 15% below the measured edge of absorption, by our tests."], "structure": {"cell": {"a": 15.113, "b": 5.873, "c": 8.946}, "sites": [["Tl", "4c", 0.1254, 0.25, 0.0675], ["In", "4c", 0.3885, 0.25, 0.192], ["Mo", "4c", 0.2182, 0.25, 0.4966], ["Mo", "4c", 0.4641, 0.25, 0.7874], ["O", "4c", 0.1374, 0.25, 0.3612], ["O", "4c", 0.3218, 0.25, 0.4014], ["O", "4c", 0.3607, 0.25, 0.7067], ["O", "4c", 0.4572, 0.25, 0.984], ["O", "8d", 0.0231, 0.0048, 0.7786], ["O", "8d", 0.2027, 0.5024, 0.605]], "relaxed_in": "r²SCAN", "starting_structure": "a calculated one from the Materials Project"}, "values": {"r²SCAN_gap_without_the_coupling_eV": 4.07, "r²SCAN_gap_with_the_coupling_eV": 4.06, "valence_top_at": "Γ", "conduction_bottom_at": "near k = (0, 0.46, 0)", "valence_spin_splitting_meV": 0, "valence_spin_splitting_coefficient_α_eV_Å": 0, "conduction_spin_splitting_meV": 0, "conduction_spin_splitting_coefficient_α_eV_Å": 0}, "ground_state": {"method": "r²SCAN", "program": "dft", "energy_above_hull_meV_per_atom": 0, "magnetic_order": "none"}, "notes_on_the_results": {"notes": ["Without the coupling, neither edge is a threefold level that lies clear of the other bands, so no split-off energy is given."]}, "run_times": {"this_property": ["r²SCAN+SOC single point with band energies (48 atoms, 12 k-points, with a search for the band edges over many further k-points): 43 s on 16 vCPUs (AMD EPYC)."]}}